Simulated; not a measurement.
{"property": "core-level binding energies and their shifts (XPS)", "surface": "hydroxylated α-Al₂O₃(0001), with 15.3 bridging OH per nm²", "species": "What this step leaves on the surface.", "step": "Later ligand exchange, on hydroxylated α-Al₂O₃(0001), with 15.3 bridging OH per nm²: first SiHCl₃ binds at O–H and loses Cl as HCl; then the grafted group loses Cl as HCl to another O–H; and in this step the grafted group loses Cl as HCl to another O–H", "equation": "O–H* + (O)₂SiHCl* → (O)₃SiH* + HCl", "notation": "A star marks what is bound to the surface. The atoms before a grafted atom count the surface's hydrogens that its ligands have taken, and it may be bonded to more.", "molecules": ["SiHCl₃, trichlorosilane (TCS)", "HCl, hydrogen chloride"], "structure_from": "r²SCAN+rVV10 in our DFT code relaxed it, after a search with a learned potential. In that functional the step's energy is +0.89 eV, where a negative one is downhill. That doesn't show that the step occurs, and the product may have lower forms.", "series": ["Core levels after a step on several surfaces: first SiHCl₃ binds at X–H and loses Cl as HCl; then the grafted group loses Cl as HCl to another X–H; and in this step the grafted group loses Cl as HCl to another X–H, changing the surface", "Core levels after a step on hydroxylated α-Al₂O₃(0001), with 15.3 bridging OH per nm²: first SiHL₃ binds at O–H and loses L as HL; then the grafted group loses L as HL to another O–H; and in this step the grafted group loses L as HL to another O–H, changing the ligand L", "Core levels after a step on hydroxylated α-Al₂O₃(0001), with 15.3 bridging OH per nm²: first a precursor of Si binds at O–H and loses Cl as HCl; then the grafted group loses Cl as HCl to another O–H; and in this step the grafted group loses Cl as HCl to another O–H, changing the rest of the precursor", "Core levels after a step on hydroxylated α-Al₂O₃(0001), with 15.3 bridging OH per nm²: SiHCl₃ loses one Cl after another, the first as it arrives from the gas, changing the number of ligands already lost"], "slab": "The slab was cut from the bulk crystal, with 4 Al–O₃–Al layers, of which the lowest is held. Each outer Al was replaced by three H. Its back is bare and relaxed. Here its cell has 49 Al, 84 O, 19 H and Si in all, on 1.37 nm², which makes 0.73 of the added species per nm².", "definition": "A binding energy is the energy that takes one electron out of that atom's core shell, with the other electrons relaxed and the nuclei held, as in the main line of an X-ray photoelectron spectrum (XPS). It counts from the clean face's vacuum level, with the substrate's own lines held where they are on the clean face, as spectra are aligned in practice. A measured spectrum counts from the sample's Fermi level, and so lies several eV lower, so it's the distances between the lines here, the substrate's included, that compare with one. A shift is this line less the other, so that a positive one is a higher binding energy. Its initial-state part is the change in the depth of the shell's Kohn–Sham level without a hole, and its final-state part is the rest, which is negative where the hole is better screened. Satellites, multiplets and vibrations are left out.", "method": "Plane-wave PAW DFT in VASP 6.6.1, in r²SCAN, HSE06 and PBEsol, all on that one structure, with a cutoff of 450 eV, real-space projectors, Gaussian smearing of 0.05 eV, the Γ point, and the Coulomb kernel cut off across the vacuum. The PAW files are Al_GW, O, H and Si_GW. Each energy is the difference of two self-consistent total energies, with and without the hole (ΔSCF). The hole is spherical and has no spin, and the rest of the core is frozen. The runs have no spin. The electron leaves the slab. Our own classical correction turns the thin slab, with a hole in every cell, into a thick solid with one hole. It treats the hole as a charge in a layered dielectric (after Komsa and Pasquarello, Phys. Rev. Lett. 110, 095505, 2013), whose permittivity is the slab's own answer to a field in r²SCAN. With a hole the bands' fillings are held, with few or no empty bands, so VASP's warnings of too few bands and of their order are expected. The energy is minimised until a step gains under 3 meV, or for at most 16 steps (twice, if those still gain over 30), in PBEsol from the ground state's orbitals, and then in each other functional from the last one's. That aims at the state which grows out of the ground state, though where the hole pulls an empty level down, electrons can drift into it. Charges are Bader's, from critic2, and count the hole's own. They're only a rough guide to a shift, since a hole makes its atom's basin swell, and the border between two atoms of one element moves easily. So a species' gain of Bader electrons overstates what the hole draws from the slab, most of all where its atom is bonded to the surface. A bond here is a distance within about 0.4 Å of the sum of two covalent radii. For H that is 0.3 Å, so a line's fragment may be named without an H that bridges to the surface.", "scale": "The calculation gives only differences, so each functional is made to match one measured line of each element, which no shift depends on: Si 2p3/2 at 107.1 eV in SiH4 gas (our estimate from the 107.3 eV that Ozaki et al., 2016 give for Si 2p, which we take for the doublet's centre); O 1s at 539.9 eV in H2O gas (as given by Ozaki et al., 2016); Al 2p3/2 at 72.7 eV from the Fermi level in aluminium (as given by Preobrajenski et al., 2021), with HSE06 made to match r²SCAN on AlCl3 gas instead. ", "known_errors": "Our lab check was on OH, water and small molecules on oxides, half of them on TiO₂. r²SCAN missed 14 measured shifts between two lines of one element in one sample by 0.30 eV on average, or 11% of their mean size (HSE06 by 0.31 eV and PBEsol by 0.29 eV), and by 1.1 at most, and had the right sign in 14 of the 14 of 0.2 eV or more. It missed 4 distances between lines of unlike elements by 0.34 eV on average, or 0.16% (HSE06 by 0.26 eV and PBEsol by 0.53 eV), and by 0.5 at most. That met our own marks. It had no case like this one, with such a species on this sort of substrate, so these values' errors may be larger. The scale of Al is set in a metallic crystal, and carries over to other materials less well. On such scales r²SCAN's binding energies of gases were off from measurements by -0.1 to +0.1 eV for Sn, -1.2 to -0.3 eV for Ti, -1.1 to -0.3 eV for Cr, +0.3 to +0.4 eV for Fe and +0.2 to +0.9 eV for Co (at most 0.3%), and no other element was tested. A distance between such a line and another element's has that error too, and shifts between like compounds should be surer. On the molecules by which we chose the PAW files, r²SCAN's shifts differed on average from those of all-electron PySCF, whose whole core relaxes, by 0.18 eV for Si (7%; 6 molecules; 0.11 eV in the final-state part alone), 0.03 eV for O (2%; 8 molecules; 0.05 eV in the final-state part alone) and 0.15 eV for Al (6%; 6 molecules; 0.09 eV in the final-state part alone). In tests on a few insulators and semiconductors, a line moved by 0.03 eV on average and 0.16 at most with the holes twice as far apart, at the same coverage (21 holes, in PBEsol); by 0.03 eV on average and 0.10 at most with a thicker slab (9 holes, in PBEsol); by 0.01 eV on average and 0.08 at most with a finer k-mesh (15 holes, in PBEsol); by 0.03 eV on average and 0.13 at most with a cutoff of 600 eV and exact projectors (9 holes, in r²SCAN). Between our thin slabs of one compound, the distance of the substrate's own lines from each other varies by up to about 0.4 eV (0.7 in SrTiO₃). No shift of a surface species from a free molecule was checked against measurements, and such a one also has the error of the face's vacuum level. The lines are for this coverage, and include the field of the species in the other cells. In three PBEsol tests outside metals, a quarter of the coverage moved a line by 0.14 to 0.37 eV, or 14 to 27% of the species' change to the vacuum level. A line also depends on its structure: bonds 0.02 Å shorter moved one molecule's Hf 4f by 0.22 eV.", "substrate": {"about": "Its own lines are of a hole on one atom near the clean slab's middle, which is only 4 Å under its outermost atoms, moved by their initial-state shifts to the mean of that element's atoms there.", "binding_energy_eV": {"Al 2p3/2": {"r²SCAN": 77.52, "HSE06": 77.42, "PBEsol": 77.28}, "O 1s": {"r²SCAN": 534.24, "HSE06": 534.16, "PBEsol": 534.34}}, "standard_deviation_of_those_atoms'_levels_in_r²SCAN_eV": {"Al": 0.13, "O": 0.04}, "electronic_permittivity_in_the_slab's_middle_in_r²SCAN": 3.1, "change_of_the_vacuum_level_from_the_clean_face's_in_r²SCAN_eV": 0.33}, "lines": [{"line": "Si 2p3/2", "atom": "Si1", "which_is": "Si in SiH, bonded to H, and to 3 O of the surface", "atoms_like_it_with_itself": 1, "bond_lengths_ang": {"H": [1.47], "surface O": [1.6, 1.64, 1.67]}, "height_over_the_clean_face's_outermost_heavy_atom_ang": 0.7, "binding_energy_eV": {"r²SCAN": 105.74, "HSE06": 105.75, "PBEsol": 105.59}, "shifts": [{"from": "free SiHCl3's Si bonded to H and 3 Cl", "eV": {"r²SCAN": -3.8, "HSE06": -3.86, "PBEsol": -3.79}, "initial-state_part_in_r²SCAN_eV": -3.21, "final-state_part_in_r²SCAN_eV": -0.59}], "in_r²SCAN": {"bader_charge_without_and_with_the_hole_e": [3.07, 2.97], "species'_gain_of_bader_electrons_with_the_hole": 0.62, "correction_for_the_hole's_images_already_included_eV": 2.22}}, {"line": "O 1s", "atom": "O2", "which_is": "surface O bonded to 2 Al, and to Si of the species", "atoms_like_it_with_itself": 3, "bond_lengths_ang": {"Al": [1.79, 1.99], "species Si": [1.6]}, "height_over_the_clean_face's_outermost_heavy_atom_ang": 0.0, "binding_energy_eV": {"r²SCAN": 534.96, "HSE06": 534.87, "PBEsol": 535.03}, "shifts": [{"from": "the substrate's own line", "eV": {"r²SCAN": 0.72, "HSE06": 0.72, "PBEsol": 0.69}, "initial-state_part_in_r²SCAN_eV": 0.2, "final-state_part_in_r²SCAN_eV": 0.52}], "in_r²SCAN": {"bader_charge_without_and_with_the_hole_e": [-1.65, -0.93], "range_of_the_like_atoms'_initial-state_shifts_from_this_one_eV": [-0.08, 0.13], "correction_for_the_hole's_images_already_included_eV": 2.16}}], "agreement_of_the_functionals": {"shifts_whose_sign_they_agree_on": 2, "shifts_whose_sign_they_disagree_on": 0, "their_mean_span": "0.05 eV, or 2% of the shifts' mean size"}, "clean_face's_top_atoms'_binding_energies_in_r²SCAN_eV": ["O bonded to H and 2 Al, 0.0 Å deep: 535.89", "O bonded to 4 Al, 2.2 Å deep: 534.48"], "structure": {"about": "In Å, with z along the outward normal. The atoms with lines are numbered, and the rest of the species and the slab's nearest atoms follow.", "cell_ang": [[12.576, 0.0, 0.0], [-6.288, 10.891, 0.0], [0.0, 0.0, 19.0]], "atoms": ["Si1 0.00 0.00 0.00", "O2 1.28 0.65 -0.71", "H -0.04 0.23 1.46", "O -1.49 0.14 -0.66", "O 0.27 -1.55 -0.56", "Al 2.42 1.74 -1.57", "Al 1.57 -0.89 -1.93", "Al -1.20 -1.45 -1.64", "O 2.72 0.28 -2.84", "O 2.91 -1.41 -0.71", "O 1.07 2.21 -2.85", "O 2.04 3.27 -0.68", "H 3.62 -0.76 -0.64", "O 3.97 1.24 -0.75", "O -0.03 -0.45 -2.87", "O -0.51 2.85 -0.70", "H 4.10 1.42 0.18", "H -0.39 3.25 0.17", "H -2.72 1.87 0.14", "H -1.83 -2.80 0.11", "Al -0.23 1.20 -3.69", "Al 0.67 3.79 -1.91", "O -2.29 -2.55 -0.69", "Al -2.91 0.68 -1.90", "H 2.80 3.88 -0.67"]}, "run_times": ["the ground state of a slab in VASP, in PBEsol and then r²SCAN and then HSE06, with its answer to a field (153 atoms): 1,313 s on 16 vCPUs (AMD EPYC).", "a core hole of a slab in VASP, in PBEsol and then r²SCAN and then HSE06, 2 runs (153 atoms): 768 to 1,045 s each on 16 vCPUs (AMD EPYC)."]}